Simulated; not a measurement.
{"formula": "Zr6PtO", "space_group": "P-1", "property": "optical response and colour of a metal", "method": {"name": "r²SCAN", "program": "dft", "known_error": "In our tests on 21 metals, its reflectance near 633 nm missed the measured one by 4 percentage points in the median, but by 19 to 28 in copper, TiN and AuAl₂, and in an earlier test by 38 in VN."}, "notes": ["The spectrum is that of independent particles, without local fields or spin–orbit coupling. The free electrons' damping isn't calculated, but taken as 0.1 eV. The transitions between bands are smeared by 0.1 eV, and their lifetimes, which would smooth peaks and dips, are left out.", "A reflectance is a flat surface's at normal incidence, and the colour is that of its mirror reflection in daylight. They and ε are means over polarisations. The film is free-standing and has that mean ε, and the sunlight is AM1.5G. The sphere is far smaller than the wavelength, and a value for a range is a mean over photon energy.", "The lowest plasmon is taken as the first energy at which ε₁ rises through zero with an ε₂ under 2, or under 5 if that zero is sharp. The strongest peak of energy loss can lie far higher. Over 8 eV ε₁ often grazes zero, so the plasmon can be many eV wide, and another zero could have counted. Its energy hasn't been tested against measurement."], "structure": {"cell": {"a": 5.097, "b": 5.7, "c": 5.877, "alpha": 98.42, "beta": 113.19, "gamma": 89.99}, "sites": [["Zr", "2i", 0.0968, 0.6238, 0.2495], ["Zr", "2i", 0.2735, 0.17, 0.5275], ["Zr", "2i", 0.4299, 0.7121, 0.8481], ["Pt", "1a", 0, 0, 0], ["O", "1h", 0.5, 0.5, 0.5]], "relaxed_in": "r²SCAN", "starting_structure": "a calculated one from the Alexandria database"}, "values": {"unscreened_plasma_energy_of_free_electrons_eV": 2.71, "least_unscreened_plasma_energy_over_polarisations_eV": 2.23, "polarisation_of_plasmon_and_onset": "in the direction in which the crystal conducts best", "lowest_plasmon_eV": 15.41, "interband_onset_eV": null, "reflectance_percent": {"450 nm": 53, "550 nm": 56, "633 nm": 56, "650 nm": 57}, "permittivity_at_633_nm": {"ε1": -0.09, "ε2": 24}, "interband_ε2": {"0.5 eV": 72, "0.75 eV": 49, "1 eV": 37, "1.25 eV": 32, "1.5 eV": 28, "2 eV": 23, "3 eV": 15, "5 eV": 8.7}, "plasmonic_quality_−ε1/ε2_at_633_nm": 0.0, "colour_CIELAB": {"L*": 79, "a*": 0, "b*": 2, "C*": 2}, "sunlight_absorbed_by_an_opaque_piece_percent": 41, "daylight_through_a_10_nm_film_percent": 20, "width_of_hyperbolic_range_eV": 0.0, "absorption_of_a_small_sphere_in_water_um2_per_um3": {"400 to 700 nm": 14, "700 to 1350 nm": 4.7}, "mean_interband_ε2_from_800_to_2500_nm": 41}, "ground_state": {"method": "r²SCAN", "program": "dft", "energy_above_hull_meV_per_atom": 107, "magnetic_order": "none"}, "notes_on_the_results": {"notes": ["The free electrons' plasma energy is 2.71 eV (3.4 at 5° from a, 2.4 at 40° from c and 2.2 at 22° from b). The plasmon is given for light polarised in the direction in which the crystal conducts best. That polarisation's ε₁ first rises through zero at 1.25 eV, but with an ε₂ of 34 that is too damped to count as a plasmon. The lowest zero that is sharp, or has little loss, is the plasmon at 15.41 eV.", "For light polarised in the direction in which the crystal conducts best, the ε₂ of the transitions between bands is already over 1 at 0.3 eV, the lowest energy that is looked at, so no onset is given. A clear window, in which it stays under 1 just above the plasmon, is looked for only where the plasmon lies under 5 eV.", "At 633 nm, by axis, ε is −2.2 + 26i at 29° from c, −1.3 + 23i at 55° from a and 3.3 + 23i at 24° from b. Depending on the polarisation, the reflectance runs from 53 to 60%, a contrast of 6 points by the unrounded values.", "The absorption of a small sphere of it in water has no strong, clear peak between 0.5 and 5 eV, but rises to 60 μm² per μm³ by 5 eV. The sphere's plasmon needs ε₁ near −3.5 and a small ε₂.", "From 0.49 eV to 2.88 eV, ε₁ is negative for one polarisation and positive for another, and that is the widest of several such stretches. But to count as hyperbolic it has to be larger in size than ε₂ in both, and no such range is 0.05 eV wide. Within that stretch it comes nearest at 1.11 eV, where ε is −7.5 + 32i at 35° from a and 9.4 + 40i at 27° from c."]}, "run_times": {"this_property": ["r²SCAN single point with independent-particle optics (8 atoms, 392 k-points, 196-point k-mesh for the optics, 130 bands, k·p interpolation between the k-points): 62 s on 16 vCPUs (Intel Xeon)."]}}